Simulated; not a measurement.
{"formula": "LiGaO2", "space_group": "Pna2_1", "property": "the elastic constants, and the bulk, shear and Young's moduli, in a hybrid", "method": {"name": "small strains in a hybrid, starting from the crystal as relaxed in PBE0", "program": "dft", "run_in": "PBE0", "as_run": ["The DFT code strained the relaxed crystal in PBE0. Its stresses are corrected for a coarse k-mesh by runs of r²SCAN."], "in_general": "The crystal is strained slightly along each independent direction, in the hybrid that relaxed it and its own magnetic order. Each cell's atoms are relaxed on a coarse k-mesh, and r²SCAN's change of stress on a fine one corrects for that, except in a magnetic or correlated insulator, or where a strain nearly closes r²SCAN's gap. The moduli are Hill's means at 0 K. The DFT code relaxes the crystal and each strained cell's atoms, and gives the stresses. Our own scripts combine them and fit the constants."}, "notes": ["The DFT code strained the relaxed crystal in PBE0. Its stresses are corrected for a coarse k-mesh by runs of r²SCAN."], "structure": {"cell": {"a": 5.405, "b": 6.358, "c": 5.015}, "sites": [["Li", "4a", 0.0823, 0.1244, 0], ["Ga", "4a", 0.0826, 0.6261, -0.0042], ["O", "4a", 0.0694, 0.6126, 0.6268], ["O", "4a", 0.092, 0.1382, 0.6045]], "relaxed_in": "PBE0", "starting_structure": "a measured one from the Crystallography Open Database"}, "values": {"bulk_modulus_in_GPa": 94, "shear_modulus_in_GPa": 52, "Young's_modulus_in_GPa": 132}, "notes_on_the_results": {"notes": ["Elastic constants in GPa (atoms relaxed under strains of about 1%, x along a and y in the plane of a and b): C₁₁ = 183, C₁₂ = 70.7, C₁₃ = 54.2, C₂₂ = 149, C₂₃ = 53.1, C₃₃ = 163, C₄₄ = 54.4, C₅₅ = 45.9, C₆₆ = 55.5.", "A polycrystal, by Hill's mean: bulk modulus 94.1 GPa, shear modulus 52.0 GPa, Young's modulus 132 GPa, Poisson's ratio 0.27.", "Held at the hybrid's lattice and not its own, and with its atoms relaxed, r²SCAN gives a bulk modulus of 93.3 GPa and a shear modulus of 50.5 GPa."]}, "run_times": {"this_calculation": ["r²SCAN relaxation in a fixed cell for the elastic constants, 7 runs (16 atoms, 120 k-points): from 15 s (3 steps) to 26 s (6 steps) on 16 vCPUs (AMD EPYC), summing to 2.6 min.", "PBE0 relaxation in a fixed cell for the elastic constants, 6 runs (16 atoms, 3×3×3 k-mesh, 3 steps): 55 to 75 s each on 16 vCPUs (AMD EPYC), summing to 6.4 min.", "r²SCAN single point for the elastic constants, 12 runs (16 atoms): from 4 s (3×3×3 k-mesh) to 18 s (120 k-points) on 4 vCPUs, summing to 2.0 min.", "Together these used 2.5 vCPU-hours."]}}